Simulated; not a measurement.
{"title": "H₂O breaking the Si–N back bond of (*N)₃Si(NH₂), on β-Si₃N₄(10-10) with 4.5 NH₂ and 4.5 NH per nm²", "sort": "cleavage of a back bond", "process": "chemical etching, by neutral molecules or atoms in a vacuum, with no ions, light or solvent", "equation": "(*N)₃Si(NH₂) + H₂O(g) → (*N)₂Si(NH₂)(OH) + *NH", "notation": "A star marks an atom that is bound to the rest of the solid, a dot a dangling bond, and (g) one molecule or atom in the gas.", "surface": "β-Si₃N₄(10-10) with 4.5 NH₂ and 4.5 NH per nm².", "molecules": ["H₂O, water"], "series": [{"series": "A molecule breaks one of a surface atom's bonds (the proton's relay: none; the surface: β-Si₃N₄(10-10) with 4.5 NH₂ and 4.5 NH per nm²; the site: 1; the bond: to *N (a back bond); the atom's end groups: (NH₂); the atom's bonds to the solid: 3)", "what_changes": "the etchant", "here": "H₂O"}, {"series": "A molecule breaks one of a surface atom's bonds (the etchant: H₂O; the proton's relay: none; the surface: β-Si₃N₄(10-10) with 4.5 NH₂ and 4.5 NH per nm²; the site: 1; the bond: to *N (a back bond); the atom's bonds to the solid: 3)", "what_changes": "the atom's end groups", "here": "(NH₂)"}, {"series": "A molecule breaks one of a surface atom's bonds (the etchant: H₂O; the proton's relay: none; the atom's end groups: (NH₂); the atom's bonds to the solid: 3; the kind of bond: one to the solid)", "what_changes": "the surface and its site, and where an atom has unlike bonds the one that breaks", "here": "β-Si₃N₄(10-10) with 4.5 NH₂ and 4.5 NH per nm²; site 1; (*N)₃Si(NH₂); bond to *N (a back bond)"}], "method": {"slab": "The slab was cut from the bulk crystal, with six planes of Si. Its lowest layers are held at the bulk's places, and their cut bonds are capped with H. Its top was annealed with the learned potential PET-MAD-S 1.6, and r²SCAN+rVV10 then chose among several forms. For this record DFT relaxed all but the 48 held atoms of the slab's 120 (Si₃₆N₅₄H₃₀), in a periodic cell of 11.56 by 11.56 Å at 98° (1.32 nm²) that is 25 Å high. The cell's sides and the held atoms' places were set beforehand, with our DFT code, another plane-wave PAW code.", "dft": "Plane-wave PAW DFT in VASP 6.6.1, with a cutoff of 500 eV, the Γ point alone, Gaussian smearing of 0.01 eV and a dipole correction. Each gas is one molecule in a box, at the same cutoff. The PAW datasets are VASP's H_GW, N_GW_new, O_GW_new and Si, whose projectors are applied in real space on slabs. Structures were converged on r²SCAN+rVV10's own forces, to 0.03 eV/Å unless a doubt says otherwise, by our optimiser, in which a learned potential only chooses the next point. Each energy is then a single point from a fresh start, with its total moment held at a whole number. Where a closed shell on a slab had orbitals that polarise easily, or a narrow gap, a start with opposed moments was tried too, and a triplet if that won, if the gap was narrow or, in r²SCAN+rVV10, if one atom had filled and empty levels close together. A molecule with a small gap was tried at other total moments. Other methods began from r²SCAN+rVV10's moments, and on a slab kept an open shell's total. The lowest state is given, and that search can miss a lower one. The values in HSE06-D3(BJ), rev-vdW-DF2 and RPBE are such single points on r²SCAN+rVV10's structures, and not those methods' own minima or saddles. RPBE has no dispersion term, so can put a state that dispersion binds, as it does a large adsorbed molecule, far too high. Short launches in RPBE start each run, seed its spins, and print the charges of r²SCAN+rVV10's orbitals, which they then hold still. Their energies and forces, of which VASP can warn, aren't used. HSE06's exact exchange is on VASP's coarser grid (PRECFOCK = Fast), which by an estimate puts about 1% of such cases off by 0.02 to 0.05 eV, or over 10% of a small value.", "search": "Paths were searched with the potential PET-MAD (PET-MAD-S 1.6, learned from r²SCAN without spin), with D3(BJ) added. From 3 choices of reacting atoms it relaxed 157 poses with the bonds half made, tried to climb from 15 of them to saddles, and drove the bonds from 42 other starts, and found 33 paths, repeats included. 7 of the lowest paths were then tried in DFT. The record gives one that runs downhill from the gas if there is one, and otherwise the lowest, preferring those without side reactions. Each saddle has a negative curvature in DFT, and was followed down on both sides. A lower path, or another reaction altogether, may exist. Any barrier between the gas and the path's start wasn't searched for in DFT. Beside those counts, a second search from 29 new starts, with another learned potential, offered DFT no further path. The lowest product was also sought by a second search, from new starts.", "clusters": "A value “on a cluster” is the slab's in HSE06-D3(BJ), plus the named method's less HSE06-D3(BJ)'s on H14N4OSi3, which is cut from each structure around the reacting atoms, with H on its 10 cut bonds. A gas is its own cluster. Those runs are PySCF's, all-electron and scalar-relativistic (X2C), with density fitting and no counterpoise correction. The functionals are in x2c-TZVPPall with added diffuse functions, and the VV10 and rVV10 terms are evaluated on densities that were converged without them. CCSD(T) is on restricted Hartree–Fock orbitals in x2c-TZVPPall, with a frozen core, and without the empty natural orbitals that MP2 and HSE06 hardly fill. MP2 adds those orbitals and the step to x2c-QZVPPall with diffuse functions, without extrapolating. Whatever the cluster leaves out, such as most of a molecule's binding by dispersion, stays the hybrid's. In six steps of deposition, ωB97M-V's values on a cluster lay a mean 0.07 eV (6%) from its values on the whole slab in our DFT code, mostly binding more, and 0.19 eV (25%) for one adsorption.", "zero_point_terms": "They are harmonic, from the vibrations of 12 atoms at and around the reacting bonds, with all the others held. DFT's are from central differences of 0.03 Å, which soften the turning of an X–H, so that a free H₂'s or HF's reads up to about 200i cm⁻¹. "}, "known_errors": ["Where 17 saddles from the same search were set against experiments, mostly for small molecules on silicon and metals, r²SCAN+rVV10's energy from the gas was off by 0.38 eV on average (70% of their mean size), and too low in 16. Against seven measured activation energies of eliminations from silanes, halodisilanes and germanes in the gas, r²SCAN+rVV10 with zero-point terms was off by 0.18 eV on average (8%), and missed our mark on the changes between like reactions (0.28 eV off, or about 100% of their mean size). On those molecules ωB97M-V (7%) and CCSD(T) (5%) met our marks. The highest step of one atom's removal didn't predict the measured activation energies of eight whole etches of Si and SiO₂, and missed our mark. Three of those, all by halogens or their atoms, had a stage for which no path to a stable product was found, and the other five were off by 0.8 eV on average (about 80%). These checks, and any counts of repeated searches, are from calculations in our DFT code, another code. The quickest 26 of 28 steps that were searched afresh in both codes had the same sort of outcome, though in one a search found only a part of the path. Their r²SCAN+rVV10 barriers and other energies differed by a mean 0.018 eV (under 2%), and by at most 0.05 eV but for two reaction energies (0.13 and 0.28 eV), whose searches probably found different products. The other 2 weren't compared.", "In a random 44 steps with a whole barrier, a harder search from another seed moved that by a mean 0.04 eV (3%), and lowered no highest saddle by over 0.05 eV, but in two it found only a barrier 0.3 or 0.5 eV (5 or 48%) higher. Of eight with a partial or stray path, it lowered one by 1.05 eV (75% of those barriers' mean). Of 11 with no barrier, it gave a saddle in one. ", "Energies are electronic ones, extrapolated to no smearing, with no zero-point, thermal or entropy terms and no spin–orbit coupling. They hold for this slab and coverage, and the slab's size wasn't varied for this case."], "reacting_bonds": {"mechanism_searched": "The reacting Si atom gains OH, and the N atom from which it parts gains H.", "site_and_mechanism": "directly", "bonds_to_form": ["Si79–O121", "N67–H122"], "bonds_to_break": ["O121–H122", "Si79–N67"]}, "outcome": "The path reached no stable product. The atoms had to be dragged into the product's bonding, and fell out of it when they were let go. Any saddle among the states only leads to an intermediate on the way. But a separate search did find a product that holds, to which no path is given.", "values": [{"quantity": "barrier", "definition": "The path reached no stable product, so the barrier is unknown.", "eV": null}, {"quantity": "adsorption energy", "definition": "The energy of the path's start less that of the reactants apart. It's negative where the gas binds, before it reacts. Only places near the reacting sites were searched.", "eV": {"r²SCAN+rVV10": -0.61, "CCSD(T) on a cluster": -0.57, "HSE06-D3(BJ)": -0.59, "rev-vdW-DF2": -0.59, "RPBE": -0.21, "ωB97M-V on a cluster": -0.59}, "agreement": "The slab's 3 methods with dispersion agree on the sign, and span 0.02 eV, or 3% of r²SCAN+rVV10's value. RPBE, without dispersion, has the same sign as r²SCAN+rVV10.", "zero_point_term_to_add_eV": {"r²SCAN+rVV10": 0.09}}, {"quantity": "reaction energy to the lowest product found", "definition": "The same equation's energy, to the lowest product of a separate search over sites and conformers, which a learned potential proposed and DFT relaxed. No path to that product was calculated. Its route or site: directly. In it N65 is bonded to H122, Si58 and Si59; Si79 is bonded to O121, N103, N67 and N69; O121 is bonded to H123 and Si79; H122 is bonded to N65.", "eV": {"r²SCAN+rVV10": -0.54, "HSE06-D3(BJ)": -0.38, "rev-vdW-DF2": -0.51, "RPBE": -0.08}, "agreement": "The slab's 3 methods with dispersion agree on the sign, and span 0.16 eV, or 30% of r²SCAN+rVV10's value. RPBE, without dispersion, has the same sign as r²SCAN+rVV10."}], "notes": ["No rate is given, since the barrier or the vibrations that were calculated don't support one."], "states": {"about": "All of these are r²SCAN+rVV10's, unless a key names another method. An atom's number is its place in the cell, and a bonded neighbour is any atom within about 1.3 times the sum of the covalent radii, which at a saddle can be a mere contact. Energies count from the surface before the step, with any arriving gas far away. An imaginary wavenumber is from DFT's curvature along a direction that the optimiser's model gave, so its size is roughly a lower limit. Stiff vibrations are the harmonic ones above 1300 cm⁻¹, of the atoms around the reacting bonds alone. A slab's gap and edges are those of the whole thin slab at its k-points, surface states and underside included, so they aren't the material's own. Where a molecule has no bound empty level, its LUMO is a state of its box. The dipole is the whole cell's, and is positive where its positive end is on top. Bader's charges are from VASP's smooth valence density, in basins that critic2 found, and in tests lay up to 0.23 e from those of our DFT code (about 6% of Si's, and 10% of H's). ", "in_order": [{"state": "the surface before the step", "is": "a minimum", "lengths_Å": {"Si79–N67": 1.73}, "stiff_vibrations_per_cm": [1589, 3428, 3531], "bonded_neighbours_Å": {"N67": "Si79 1.73, Si49 1.73, Si80 1.74", "Si79": "N103 1.73, N67 1.73, N65 1.73, N69 1.74"}, "bader_charges_e": {"N67": -2.32, "Si79": 3.09}, "gap_eV": {"r²SCAN+rVV10": 4.13, "HSE06-D3(BJ)": 4.67}, "band_edges_from_the_vacuum_eV": {"r²SCAN+rVV10": {"highest_filled": -4.84, "lowest_empty": -0.72}, "HSE06-D3(BJ)": {"highest_filled": -5.52, "lowest_empty": -0.85}}, "dipole_e_Å": 0.64}, {"state": "the arriving gas", "is": "a molecule of H₂O", "lengths_Å": {"O121–H122": 0.96}, "stiff_vibrations_per_cm": [1629, 3778, 3882], "bonded_neighbours_Å": {"O121": "H122 0.96, H123 0.96", "H122": "O121 0.96"}, "bader_charges_e": {"O121": -1.25, "H122": 0.62}, "homo_lumo_gap_eV": {"r²SCAN+rVV10": 7.19, "HSE06-D3(BJ)": 7.95}}, {"state": "the path's start", "is": "a minimum", "energy_eV": -0.61, "lengths_Å": {"Si79–O121": 3.61, "N67–H122": 3.04, "O121–H122": 0.99, "Si79–N67": 1.73}, "stiff_vibrations_per_cm": [1597, 1655, 3223, 3429, 3513, 3806], "bonded_neighbours_Å": {"N67": "Si49 1.73, Si79 1.73, Si80 1.74", "Si79": "N103 1.72, N67 1.73, N65 1.73, N69 1.74", "O121": "H123 0.96, H122 0.99", "H122": "O121 0.99"}, "bader_charges_e": {"N67": -2.32, "Si79": 3.09, "O121": -1.32, "H122": 0.65, "sum over the atoms from the gas": -0.04}, "gap_eV": {"r²SCAN+rVV10": 4.23, "HSE06-D3(BJ)": 4.8}, "dipole_e_Å": 0.53}, {"state": "the saddle", "is": "a saddle", "energy_eV": 1.19, "lengths_Å": {"Si79–O121": 2.01, "N67–H122": 1.2, "O121–H122": 1.34, "Si79–N67": 1.88}, "angles_deg": {"H122–O121–Si79": 69, "N67–Si79–O121": 75, "O121–H122–N67": 139, "Si79–N67–H122": 77}, "imaginary_wavenumber_per_cm": 824, "stiff_vibrations_per_cm": [1455, 1559, 1773, 3530, 3631, 3812], "bonded_neighbours_Å": {"N67": "H122 1.20, Si80 1.77, Si49 1.80, Si79 1.88", "Si79": "N103 1.73, N69 1.76, N65 1.81, N67 1.88, O121 2.01", "O121": "H123 0.96, Si79 2.01", "H122": "N67 1.20"}, "bader_charges_e": {"N67": -2.18, "Si79": 3.09, "O121": -1.36, "H122": 0.54, "sum over the atoms from the gas": -0.2}, "gap_eV": {"r²SCAN+rVV10": 4.24, "HSE06-D3(BJ)": 4.85}, "dipole_e_Å": 0.51}, {"state": "intermediate 1", "is": "a minimum", "energy_eV": 0.99, "lengths_Å": {"Si79–O121": 1.79, "N67–H122": 1.04, "O121–H122": 1.9, "Si79–N67": 1.95}}, {"state": "the path's end", "is": "no minimum, but the point to which the atoms were dragged", "energy_eV": 1.27, "lengths_Å": {"Si79–O121": 1.74, "N67–H122": 1.02, "O121–H122": 1.92, "Si79–N67": 2.48}, "other_bonds_since_the_reactants": "Si79–N105 formed"}]}, "structures": {"about": "Positions in Å of the reacting groups and the atoms that hold them, with the vacuum along +z. The minima and saddles are r²SCAN+rVV10's. The slab is periodic in its plane, so two bonded atoms may be printed a cell apart.", "the path's start": "Si49 3.85 9.89 11.31; N65 0.24 8.02 12.16; N67 2.95 8.84 12.34; N69 0.77 10.75 12.36; Si79 1.33 9.18 12.85; Si80 3.52 7.27 12.84; N103 1.32 8.94 14.56; O121 3.44 11.38 14.78; H122 3.94 11.23 13.94; H123 4.03 11.91 15.32", "the saddle": "Si49 3.87 9.89 11.30; N65 0.32 8.10 12.06; N67 3.04 8.88 12.53; N69 0.75 10.75 12.41; Si79 1.28 9.22 13.10; Si80 3.55 7.22 12.89; N103 0.83 8.36 14.54; O121 2.44 10.19 14.42; H122 3.19 9.54 13.52; H123 2.45 11.14 14.28"}, "run_times": ["search for the lowest product with the learned potential PET-MAD and D3(BJ) (123 atoms): 850 s on 16 vCPUs (AMD EPYC).", "search for the step's paths with the learned potential PET-MAD and D3(BJ) (123 atoms): 8,850 s on 16 vCPUs (AMD EPYC).", "starts for a second search with the learned potential PET-MAD and D3(BJ) (123 atoms): 401 s on 8 vCPUs (AMD EPYC).", "searches for saddles and their ends with a learned potential, and not DFT (123 atoms): 67 s on one shared H100.", "first guesses at the step's saddles with the learned potential PET-MAD and D3(BJ) (123 atoms): 266 s on 16 vCPUs (Intel Xeon).", "relaxations with a learned potential, and not DFT (123 atoms): 48 s on one shared H100.", "checks of the proposed structures with the learned potential PET-MAD and D3(BJ) (123 atoms): 26 s on 8 vCPUs (AMD EPYC).", "single points of a molecule or a capped cluster in HSE06-D3(BJ), ωB97M-V, r²SCAN+rVV10, in a triple-zeta basis, in PySCF, 4 runs (3 to 22 atoms): 12 to 170 s each on 8 vCPUs (AMD EPYC).", "CCSD(T) of a molecule or a capped cluster in a triple-zeta basis, with MP2 in a quadruple-zeta one, in PySCF, 3 runs (19 to 22 atoms): 211 to 645 s each on 16 vCPUs (Intel Xeon).", "CCSD(T) of a molecule or a capped cluster in a triple-zeta basis, with MP2 in a quadruple-zeta one, in PySCF (3 atoms): 6 s on 8 vCPUs (AMD EPYC)."]}